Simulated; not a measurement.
{"formula": "YHf2Ir3", "space_group": "P4/mmm", "property": "optical response and colour of a metal", "method": {"name": "r²SCAN", "program": "dft", "known_error": "In our tests on 21 metals, its reflectance near 633 nm missed the measured one by 4 percentage points in the median, but by 19 to 28 in copper, TiN and AuAl₂, and in an earlier test by 38 in VN."}, "notes": ["The spectrum is that of independent particles, without local fields or spin–orbit coupling. The free electrons' damping isn't calculated, but taken as 0.1 eV. The transitions between bands are smeared by 0.1 eV, and their lifetimes, which would smooth peaks and dips, are left out.", "A reflectance is a flat surface's at normal incidence, and the colour is that of its mirror reflection in daylight. They and ε are means over polarisations. The film is free-standing and has that mean ε, and the sunlight is AM1.5G. The sphere is far smaller than the wavelength, and a value for a range is a mean over photon energy.", "The lowest plasmon is taken as the first energy at which ε₁ rises through zero with an ε₂ under 2, or under 5 if that zero is sharp. The strongest peak of energy loss can lie far higher. Over 8 eV ε₁ often grazes zero, so the plasmon can be many eV wide, and another zero could have counted. Its energy hasn't been tested against measurement."], "structure": {"cell": {"a": 3.204, "c": 10.724}, "sites": [["Y", "1a", 0, 0, 0], ["Hf", "2g", 0, 0, 0.3396], ["Ir", "1d", 0.5, 0.5, 0.5], ["Ir", "2h", 0.5, 0.5, 0.1965]], "relaxed_in": "r²SCAN", "starting_structure": "a calculated one from the Alexandria database"}, "values": {"unscreened_plasma_energy_of_free_electrons_eV": 3.66, "least_unscreened_plasma_energy_over_polarisations_eV": 3.04, "polarisation_of_plasmon_and_onset": "across c", "lowest_plasmon_eV": 13.66, "interband_onset_eV": null, "reflectance_percent": {"450 nm": 41, "550 nm": 48, "633 nm": 55, "650 nm": 56}, "permittivity_at_633_nm": {"ε1": -2.2, "ε2": 19}, "interband_ε2": {"0.5 eV": 51, "0.75 eV": 32, "1 eV": 45, "1.25 eV": 33, "1.5 eV": 27, "2 eV": 18, "3 eV": 12, "5 eV": 15}, "plasmonic_quality_−ε1/ε2_at_633_nm": 0.12, "colour_CIELAB": {"L*": 75, "a*": 4, "b*": 8, "C*": 9}, "sunlight_absorbed_by_an_opaque_piece_percent": 44, "daylight_through_a_10_nm_film_percent": 30, "width_of_hyperbolic_range_eV": 0.0, "absorption_of_a_small_sphere_in_water_um2_per_um3": {"400 to 700 nm": 16, "700 to 1350 nm": 4.9}, "mean_interband_ε2_from_800_to_2500_nm": 36}, "ground_state": {"method": "r²SCAN", "program": "dft", "energy_above_hull_meV_per_atom": 16, "magnetic_order": "none"}, "notes_on_the_results": {"notes": ["The free electrons' plasma energy is 3.66 eV (3.9 across c and 3.0 along c). The plasmon is given for light polarised across c, where the crystal conducts best. That polarisation's ε₁ first rises through zero at 2.24 eV, but with an ε₂ of 13 that is too damped to count as a plasmon. The lowest zero that is sharp, or has little loss, is the plasmon at 13.66 eV.", "Up to 8 eV, the mean ε₂ of the transitions between bands has local peaks of 46 at 1.0 eV and 15 at 4.9 eV. For light polarised across c, the ε₂ of the transitions between bands is already over 1 at 0.3 eV, the lowest energy that is looked at, so no onset is given. A clear window, in which it stays under 1 just above the plasmon, is looked for only where the plasmon lies under 5 eV.", "The absorption of a small sphere of it in water has no strong, clear peak between 0.5 and 5 eV, but rises to 36 μm² per μm³ by 5 eV. The sphere's plasmon needs ε₁ near −3.5 and a small ε₂.", "From 0.43 eV to 1.14 eV, ε₁ is negative for one polarisation and positive for another, and that is the widest of several such stretches. But to count as hyperbolic it has to be larger in size than ε₂ in both, and no such range is 0.05 eV wide. Within that stretch it comes nearest at 0.66 eV, where ε is −29 + 46i across c and 20 + 31i along c."]}, "run_times": {"this_property": ["r²SCAN single point with independent-particle optics (6 atoms, 512 k-points, 128-point k-mesh for the optics, 122 bands, k·p interpolation between the k-points): 67 s on 4 vCPUs (AMD EPYC)."]}}